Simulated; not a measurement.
{"series": "A film of a tetragonal (P4mm) perovskite-type crystal (001), 17 cation planes thick, ending in AO, at the polar bulk's lattice, between TiC(001) electrodes", "what_changes": "the film", "about": "These values are gathered from the members' own records, and the series may have further members that aren't given here. A pair of members is compared in the methods that have both. The methods disagree on it if two put it in opposite orders, each by more than any stated margin, and it's otherwise too close to tell if one is within that margin. Signs are counted likewise. A percentage is null where the mean size is within the margin. Agreement between methods doesn't show that they're right.", "quantities": [{"quantity": "the electron barrier at the top electrode, with the polarisation pointing towards it, with HSE06's band edges, in eV", "methods_and_checks": ["Each is a shorted, periodic stack at 0 K, relaxed in r²SCAN+rVV10 in VASP from one domain, with interfaces that the learned potential PET-MAD proposed. The other methods are single points on that structure. The electrodes are strained onto the film, by amounts and in cells that can differ between members. An alloy is one ordered arrangement. A stack with an electrode of pure Fe, Co or Ni has collinear spin, and any other has no spin, even if it's magnetic. A barrier is the distance from the Fermi level to the film's band edge, extrapolated to its outermost cations along the straight line of the electrostatic potential at its middle's atoms, whose slope is the field. In a polar (001) fluorite that line is fitted with a tail from each face, which falls to 31% a plane, so its field is the one that the middle would have without the faces' distortions. The values with HSE06's edges are r²SCAN+rVV10's, moved by HSE06's shift of the edge in the film's bulk, so for one bulk their changes are r²SCAN+rVV10's own. These ideal interfaces miss our marks against measured ones, which are rough, oxidised and full of defects. Our 52 barriers with HSE06's edges are a mean of 0.6 eV (28%) off, counting three that we couldn't calculate as wholly wrong, and their changes between electrodes 0.47 eV (94%), with 71% of signs right. In GaN the Fermi level always came out too near the valence band, by up to 1.2 eV. In our own tests, HSE06 in the whole stack differed from its edges alone by a mean of 0.15 eV, and by up to 0.7 (25%). An electrode twice as thick moved two stacks' barriers by up to 0.07 eV (3%), and Quantum ESPRESSO matched VASP's PBEsol barriers to a mean of 0.01 eV (under 1%). Faces of nearly the same energy can have very different barriers, and the search can miss a lower one. Between HfO₂, Hf₀.₅Zr₀.₅O₂ and ZrO₂ on one electrode, beyond the usual shift between those films, 30% of the barriers differed by over 0.25 eV (14% of their mean), and the worst by 2.5 eV, which can reverse the change on switching. So such a difference may come from the face that was found, and not from the film or electrode."]}, {"quantity": "the electron barrier at the top electrode, with the polarisation pointing towards it, in eV", "methods_and_checks": ["Each is a shorted, periodic stack at 0 K, relaxed in r²SCAN+rVV10 in VASP from one domain, with interfaces that the learned potential PET-MAD proposed. The other methods are single points on that structure. The electrodes are strained onto the film, by amounts and in cells that can differ between members. An alloy is one ordered arrangement. A stack with an electrode of pure Fe, Co or Ni has collinear spin, and any other has no spin, even if it's magnetic. A barrier is the distance from the Fermi level to the film's band edge, extrapolated to its outermost cations along the straight line of the electrostatic potential at its middle's atoms, whose slope is the field. In a polar (001) fluorite that line is fitted with a tail from each face, which falls to 31% a plane, so its field is the one that the middle would have without the faces' distortions. These ideal interfaces miss our marks against measured ones, which are rough, oxidised and full of defects. Our 52 barriers with HSE06's edges are a mean of 0.6 eV (28%) off, counting three that we couldn't calculate as wholly wrong, and their changes between electrodes 0.47 eV (94%), with 71% of signs right. In GaN the Fermi level always came out too near the valence band, by up to 1.2 eV. In our own tests, HSE06 in the whole stack differed from its edges alone by a mean of 0.15 eV, and by up to 0.7 (25%). An electrode twice as thick moved two stacks' barriers by up to 0.07 eV (3%), and Quantum ESPRESSO matched VASP's PBEsol barriers to a mean of 0.01 eV (under 1%). Faces of nearly the same energy can have very different barriers, and the search can miss a lower one. Between HfO₂, Hf₀.₅Zr₀.₅O₂ and ZrO₂ on one electrode, beyond the usual shift between those films, 30% of the barriers differed by over 0.25 eV (14% of their mean), and the worst by 2.5 eV, which can reverse the change on switching. So such a difference may come from the face that was found, and not from the film or electrode."]}, {"quantity": "the electron barrier at the top electrode, with the polarisation pointing away from it, with HSE06's band edges, in eV", "methods_and_checks": ["Each is a shorted, periodic stack at 0 K, relaxed in r²SCAN+rVV10 in VASP from one domain, with interfaces that the learned potential PET-MAD proposed. The other methods are single points on that structure. The electrodes are strained onto the film, by amounts and in cells that can differ between members. An alloy is one ordered arrangement. A stack with an electrode of pure Fe, Co or Ni has collinear spin, and any other has no spin, even if it's magnetic. A barrier is the distance from the Fermi level to the film's band edge, extrapolated to its outermost cations along the straight line of the electrostatic potential at its middle's atoms, whose slope is the field. In a polar (001) fluorite that line is fitted with a tail from each face, which falls to 31% a plane, so its field is the one that the middle would have without the faces' distortions. The values with HSE06's edges are r²SCAN+rVV10's, moved by HSE06's shift of the edge in the film's bulk, so for one bulk their changes are r²SCAN+rVV10's own. These ideal interfaces miss our marks against measured ones, which are rough, oxidised and full of defects. Our 52 barriers with HSE06's edges are a mean of 0.6 eV (28%) off, counting three that we couldn't calculate as wholly wrong, and their changes between electrodes 0.47 eV (94%), with 71% of signs right. In GaN the Fermi level always came out too near the valence band, by up to 1.2 eV. In our own tests, HSE06 in the whole stack differed from its edges alone by a mean of 0.15 eV, and by up to 0.7 (25%). An electrode twice as thick moved two stacks' barriers by up to 0.07 eV (3%), and Quantum ESPRESSO matched VASP's PBEsol barriers to a mean of 0.01 eV (under 1%). Faces of nearly the same energy can have very different barriers, and the search can miss a lower one. Between HfO₂, Hf₀.₅Zr₀.₅O₂ and ZrO₂ on one electrode, beyond the usual shift between those films, 30% of the barriers differed by over 0.25 eV (14% of their mean), and the worst by 2.5 eV, which can reverse the change on switching. So such a difference may come from the face that was found, and not from the film or electrode."]}, {"quantity": "the electron barrier at the top electrode, with the polarisation pointing away from it, in eV", "methods_and_checks": ["Each is a shorted, periodic stack at 0 K, relaxed in r²SCAN+rVV10 in VASP from one domain, with interfaces that the learned potential PET-MAD proposed. The other methods are single points on that structure. The electrodes are strained onto the film, by amounts and in cells that can differ between members. An alloy is one ordered arrangement. A stack with an electrode of pure Fe, Co or Ni has collinear spin, and any other has no spin, even if it's magnetic. A barrier is the distance from the Fermi level to the film's band edge, extrapolated to its outermost cations along the straight line of the electrostatic potential at its middle's atoms, whose slope is the field. In a polar (001) fluorite that line is fitted with a tail from each face, which falls to 31% a plane, so its field is the one that the middle would have without the faces' distortions. These ideal interfaces miss our marks against measured ones, which are rough, oxidised and full of defects. Our 52 barriers with HSE06's edges are a mean of 0.6 eV (28%) off, counting three that we couldn't calculate as wholly wrong, and their changes between electrodes 0.47 eV (94%), with 71% of signs right. In GaN the Fermi level always came out too near the valence band, by up to 1.2 eV. In our own tests, HSE06 in the whole stack differed from its edges alone by a mean of 0.15 eV, and by up to 0.7 (25%). An electrode twice as thick moved two stacks' barriers by up to 0.07 eV (3%), and Quantum ESPRESSO matched VASP's PBEsol barriers to a mean of 0.01 eV (under 1%). Faces of nearly the same energy can have very different barriers, and the search can miss a lower one. Between HfO₂, Hf₀.₅Zr₀.₅O₂ and ZrO₂ on one electrode, beyond the usual shift between those films, 30% of the barriers differed by over 0.25 eV (14% of their mean), and the worst by 2.5 eV, which can reverse the change on switching. So such a difference may come from the face that was found, and not from the film or electrode."], "members": [{"member": "BaTiO₃", "note": "Its cell has 16 Å², with an electrode strained by up to 8%. It has doubts on the k-mesh. ", "RPBE": -0.19, "TASK": -0.19}, {"member": "KNbO₃", "note": "Its cell has 16 Å², with an electrode strained by up to 8%. It has doubts on the k-mesh. ", "r²SCAN+rVV10": 0.23, "PBEsol": 0.13, "LDA": 0.1, "RPBE": 0.17, "TASK": 0.37}, {"member": "PbZr₀.₅Ti₀.₅O₃", "note": "Its cell has 32 Å², with an electrode strained by up to 8%. Symmetry holds its faces, which may be at a saddle point. It has doubts on carriers that may spill into the film in r²SCAN+rVV10.", "r²SCAN+rVV10": 1.47, "PBEsol": 1.3, "LDA": 1.24, "RPBE": 1.34, "TASK": 1.76}]}, {"quantity": "the upward polarisation in the film's middle, as a share of the bulk's at the same strain, after relaxing from the upward state", "methods_and_checks": ["Each is a shorted, periodic stack at 0 K, relaxed in r²SCAN+rVV10 in VASP from one domain, with interfaces that the learned potential PET-MAD proposed. The other methods are single points on that structure. The electrodes are strained onto the film, by amounts and in cells that can differ between members. An alloy is one ordered arrangement. A stack with an electrode of pure Fe, Co or Ni has collinear spin, and any other has no spin, even if it's magnetic. The barriers' changes on switching also miss our mark. Eight are a mean of 0.7 eV (130%) from measured ones, which is worse than guessing no change. SrRuO₃'s screening length on BaTiO₃ is 2.1 and 3.4 times two measured ones. An electrode twice as thick moved two stacks' changes by 0.05 eV (14 and 10%). Faces of nearly the same energy can have very different barriers, and the search can miss a lower one. Between HfO₂, Hf₀.₅Zr₀.₅O₂ and ZrO₂ on one electrode, beyond the usual shift between those films, 30% of the barriers differed by over 0.25 eV (14% of their mean), and the worst by 2.5 eV, which can reverse the change on switching. So such a difference may come from the face that was found, and not from the film or electrode."], "members": [{"member": "BaTiO₃", "note": "Its cell has 16 Å², with an electrode strained by up to 8%. It has doubts on the k-mesh. ", "r²SCAN+rVV10": 1.05}, {"member": "KNbO₃", "note": "Its cell has 16 Å², with an electrode strained by up to 8%. It has doubts on the k-mesh. ", "r²SCAN+rVV10": 0.47}, {"member": "PbZr₀.₅Ti₀.₅O₃", "note": "Its cell has 32 Å², with an electrode strained by up to 8%. Symmetry holds its faces, which may be at a saddle point. It has doubts on carriers that may spill into the film in r²SCAN+rVV10.", "r²SCAN+rVV10": 0.88}]}, {"quantity": "the top electrode's electron barrier with the polarisation pointing away from it, less that with it pointing towards it, in eV", "methods_and_checks": ["Each is a shorted, periodic stack at 0 K, relaxed in r²SCAN+rVV10 in VASP from one domain, with interfaces that the learned potential PET-MAD proposed. The other methods are single points on that structure. The electrodes are strained onto the film, by amounts and in cells that can differ between members. An alloy is one ordered arrangement. A stack with an electrode of pure Fe, Co or Ni has collinear spin, and any other has no spin, even if it's magnetic. A barrier is the distance from the Fermi level to the film's band edge, extrapolated to its outermost cations along the straight line of the electrostatic potential at its middle's atoms, whose slope is the field. In a polar (001) fluorite that line is fitted with a tail from each face, which falls to 31% a plane, so its field is the one that the middle would have without the faces' distortions. A cubic electrode on a perovskite starts from one registry in both polarities, and otherwise each polarity has its own lowest interfaces. A change in their bonding can outweigh the imperfect screening, and reverse the sign. The barriers' changes on switching also miss our mark. Eight are a mean of 0.7 eV (130%) from measured ones, which is worse than guessing no change. SrRuO₃'s screening length on BaTiO₃ is 2.1 and 3.4 times two measured ones. An electrode twice as thick moved two stacks' changes by 0.05 eV (14 and 10%). Faces of nearly the same energy can have very different barriers, and the search can miss a lower one. Between HfO₂, Hf₀.₅Zr₀.₅O₂ and ZrO₂ on one electrode, beyond the usual shift between those films, 30% of the barriers differed by over 0.25 eV (14% of their mean), and the worst by 2.5 eV, which can reverse the change on switching. So such a difference may come from the face that was found, and not from the film or electrode."]}, {"quantity": "the top electrode's effective screening length, in Å", "methods_and_checks": ["Each is a shorted, periodic stack at 0 K, relaxed in r²SCAN+rVV10 in VASP from one domain, with interfaces that the learned potential PET-MAD proposed. The other methods are single points on that structure. The electrodes are strained onto the film, by amounts and in cells that can differ between members. An alloy is one ordered arrangement. A stack with an electrode of pure Fe, Co or Ni has collinear spin, and any other has no spin, even if it's magnetic. A barrier is the distance from the Fermi level to the film's band edge, extrapolated to its outermost cations along the straight line of the electrostatic potential at its middle's atoms, whose slope is the field. In a polar (001) fluorite that line is fitted with a tail from each face, which falls to 31% a plane, so its field is the one that the middle would have without the faces' distortions. The effective screening length is ε₀ times the barrier's change on switching, over the displacement field's. A cubic electrode on a perovskite starts from one registry in both polarities, and otherwise each polarity has its own lowest interfaces. A change in their bonding can outweigh the imperfect screening, and reverse the sign. The barriers' changes on switching also miss our mark. Eight are a mean of 0.7 eV (130%) from measured ones, which is worse than guessing no change. SrRuO₃'s screening length on BaTiO₃ is 2.1 and 3.4 times two measured ones. An electrode twice as thick moved two stacks' changes by 0.05 eV (14 and 10%). Faces of nearly the same energy can have very different barriers, and the search can miss a lower one. Between HfO₂, Hf₀.₅Zr₀.₅O₂ and ZrO₂ on one electrode, beyond the usual shift between those films, 30% of the barriers differed by over 0.25 eV (14% of their mean), and the worst by 2.5 eV, which can reverse the change on switching. So such a difference may come from the face that was found, and not from the film or electrode."]}, {"quantity": "the field along the polarisation, in MV/cm", "methods_and_checks": ["Each is a shorted, periodic stack at 0 K, relaxed in r²SCAN+rVV10 in VASP from one domain, with interfaces that the learned potential PET-MAD proposed. The other methods are single points on that structure. The electrodes are strained onto the film, by amounts and in cells that can differ between members. An alloy is one ordered arrangement. A stack with an electrode of pure Fe, Co or Ni has collinear spin, and any other has no spin, even if it's magnetic. A barrier is the distance from the Fermi level to the film's band edge, extrapolated to its outermost cations along the straight line of the electrostatic potential at its middle's atoms, whose slope is the field. In a polar (001) fluorite that line is fitted with a tail from each face, which falls to 31% a plane, so its field is the one that the middle would have without the faces' distortions. A cubic electrode on a perovskite starts from one registry in both polarities, and otherwise each polarity has its own lowest interfaces. A change in their bonding can outweigh the imperfect screening, and reverse the sign. The barriers' changes on switching also miss our mark. Eight are a mean of 0.7 eV (130%) from measured ones, which is worse than guessing no change. SrRuO₃'s screening length on BaTiO₃ is 2.1 and 3.4 times two measured ones. An electrode twice as thick moved two stacks' changes by 0.05 eV (14 and 10%). Faces of nearly the same energy can have very different barriers, and the search can miss a lower one. Between HfO₂, Hf₀.₅Zr₀.₅O₂ and ZrO₂ on one electrode, beyond the usual shift between those films, 30% of the barriers differed by over 0.25 eV (14% of their mean), and the worst by 2.5 eV, which can reverse the change on switching. So such a difference may come from the face that was found, and not from the film or electrode."]}]}